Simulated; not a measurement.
{"formula": "Ba2BiTaO6", "space_group": "Fm-3m", "property": "electronic permittivity and Born charges", "method": {"name": "HSE06 perturbation theory, with the ions held, on the structure from r²SCAN", "program": "dft", "known_error": "In our tests of HSE06 on 19 crystals without moments, the electronic permittivity was typically 2% from the measured one, and at worst 35% too low."}, "notes": ["The indices and the reflectance, at normal incidence, hold well below the gap and above the vibrations, and the polarisability is by Clausius and Mossotti's relation.", "Tensors have x along a and y in the plane of a and b, and a Born tensor is that of the atom at its site's listed position, with a row for each direction of the field.", "The values leave out spin–orbit coupling.", "The remaining notes are on the crystal's structure and ground state.", "A real form can lie above another if it is made at high pressure or temperature. DFT can also misrank two forms, as r²SCAN puts rutile above anatase, and hcp Co above bcc.", "With spin–orbit coupling a gap in r²SCAN is usually too narrow, so it needn't be nearer the real one than the gap without."], "caution": "Some of these results are doubtful; see the notes after them.", "values": {"electronic_permittivity": 4.75, "refractive_index": 2.18, "principal_refractive_indices": [2.18, 2.18, 2.18], "birefringence": 0.0, "reflectance_below_the_gap": 0.138, "electronic_polarisability_Å3_per_formula_unit": 21.1, "electronic_permittivity_tensor": [[4.75, 0, 0], [0, 4.75, 0], [0, 0, 4.75]], "born_charges_e": [{"site": "Ba", "mean": 2.76}, {"site": "Bi", "mean": 5.36}, {"site": "Ta", "mean": 7.63}, {"site": "O", "mean": -3.09, "tensor": [[-5.8, 0, 0], [0, -1.73, 0], [0, 0, -1.73]]}]}, "structure": {"cell": {"a": 8.605}, "sites": [["Ba", "8c", 0.25, 0.25, 0.25], ["Bi", "4a", 0, 0, 0], ["Ta", "4b", 0.5, 0.5, 0.5], ["O", "24e", 0.2692, 0, 0]], "relaxed_in": "r²SCAN", "starting_structure": "a calculated one from the Materials Project"}, "ground_state": {"method": "r²SCAN", "program": "dft", "energy_above_hull_meV_per_atom": 25, "magnetic_order": "none"}, "notes_on_the_results": {"notes": ["The structure's stability wasn't tested in HSE06. In r²SCAN a vibration at Γ is imaginary, at 127i cm⁻¹.", "The remaining notes are on the crystal's structure and ground state.", "Another structure of this formula, one from the Materials Project in space group C2/m, lies 15 meV per atom below the crystal.", "Without spin–orbit coupling, a wide gap in r²SCAN of an oxide of Bi is typically within about 10% of the measured edge of absorption."]}, "run_times": {"this_property": ["HSE06 single point (10 atoms, 3×3×3 k-mesh): 9 s on 16 vCPUs (AMD EPYC).", "HSE06 DFPT permittivity and Born charges with their ground state (10 atoms, 3×3×3 k-mesh, 4×4×4 k-mesh for the field's response in a reduced basis, 8×8×8 k-mesh for the sum of the electric susceptibility, 2×2×2 k-mesh for the exact exchange in that response): 3.1 min on 16 vCPUs (AMD EPYC).", "Together these used 51 vCPU-minutes."]}}